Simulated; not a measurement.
{"series": "A molecule breaks one of a surface atom's bonds (the proton's relay: none; the surface: Ge(111), with one H on each top Ge atom; the site: 1; the bond: to *Ge (a back bond); the atom's end groups: Cl; the atom's bonds to the solid: 3)", "what_changes": "the etchant", "about": "These values are gathered from the members' own records, and the series may have further members that aren't given here. A pair of members is compared in the methods that have both. The methods disagree on it if two put it in opposite orders, each by more than any stated margin, and it's otherwise too close to tell if one is within that margin. Signs are counted likewise. A percentage is null where the mean size is within the margin. Agreement between methods doesn't show that they're right.", "quantities": [{"quantity": "the barrier from the lowest earlier minimum on the surface to the saddle, in eV", "methods_and_checks": ["Plane-wave PAW DFT on slabs in the DFT code, with no zero-point terms. A learned potential proposed the structures, r²SCAN+rVV10 converged them, and any other method is a single point on those. Where 17 saddles from the same search were set against experiments, mostly for small molecules on silicon and metals, r²SCAN+rVV10's energy from the gas was off by 0.38 eV on average (70% of their mean size), and too low in 16. Against seven measured activation energies of eliminations from silanes, halodisilanes and germanes in the gas, r²SCAN+rVV10 with zero-point terms was off by 0.18 eV on average (8%), and missed our mark on the changes between like reactions (0.28 eV off, or about 100% of their mean size). On those molecules ωB97M-V (7%) and CCSD(T) (5%) met our marks. The highest step of one atom's removal didn't predict the measured activation energies of eight whole etches of Si and SiO₂, and missed our mark. Three of those, all by halogens or their atoms, had a stage for which no path to a stable product was found, and the other five were off by 0.8 eV on average (about 80%). RPBE has no dispersion term, so can put a state that dispersion binds, as it does a large adsorbed molecule, far too high. The methods' agreement is therefore also counted without it."], "members": [{"member": "HF", "r²SCAN+rVV10": 2.15, "HSE06-D3(BJ)": 2.39, "rev-vdW-DF2": 2.11, "RPBE": 2.34, "ωB97M-V": 2.39}, {"member": "H₂O", "r²SCAN+rVV10": 2.16, "HSE06-D3(BJ)": 2.36, "rev-vdW-DF2": 2.15, "RPBE": 2.49, "ωB97M-V": 2.36}], "agreement": {"margin": 0.03, "all methods but RPBE": {"on_each_member's_sign": {"agree": 2, "disagree": 0}, "on_each_pair's_order": {"agree": 0, "disagree": 0, "too_close_to_tell": 1}}, "all methods": {"on_each_member's_sign": {"agree": 2, "disagree": 0}, "on_each_pair's_order": {"agree": 0, "disagree": 0, "too_close_to_tell": 1}}, "HSE06-D3(BJ) against r²SCAN+rVV10": {"on_each_member's_sign": {"agree": 2, "disagree": 0}, "on_each_pair's_order": {"agree": 0, "disagree": 0, "too_close_to_tell": 1}, "mean_difference": 0.22, "mean_absolute_difference_as_percent_of_the_mean_size": 10.2, "mean_absolute_difference_in_changes_between_members_as_percent_of_their_mean_size": null}, "rev-vdW-DF2 against r²SCAN+rVV10": {"on_each_member's_sign": {"agree": 2, "disagree": 0}, "on_each_pair's_order": {"agree": 0, "disagree": 0, "too_close_to_tell": 1}, "mean_difference": -0.025, "mean_absolute_difference_as_percent_of_the_mean_size": 1.2, "mean_absolute_difference_in_changes_between_members_as_percent_of_their_mean_size": null}, "ωB97M-V against r²SCAN+rVV10": {"on_each_member's_sign": {"agree": 2, "disagree": 0}, "on_each_pair's_order": {"agree": 0, "disagree": 0, "too_close_to_tell": 1}, "mean_difference": 0.22, "mean_absolute_difference_as_percent_of_the_mean_size": 10.2, "mean_absolute_difference_in_changes_between_members_as_percent_of_their_mean_size": null}, "RPBE against r²SCAN+rVV10": {"on_each_member's_sign": {"agree": 2, "disagree": 0}, "on_each_pair's_order": {"agree": 0, "disagree": 0, "too_close_to_tell": 1}, "mean_difference": 0.26, "mean_absolute_difference_as_percent_of_the_mean_size": 12.1, "mean_absolute_difference_in_changes_between_members_as_percent_of_their_mean_size": null}}}, {"quantity": "the largest rise on the whole way from the reactants to the products, any desorption included, in eV", "methods_and_checks": ["Plane-wave PAW DFT on slabs in the DFT code, with no zero-point terms. A learned potential proposed the structures, r²SCAN+rVV10 converged them, and any other method is a single point on those. Where 17 saddles from the same search were set against experiments, mostly for small molecules on silicon and metals, r²SCAN+rVV10's energy from the gas was off by 0.38 eV on average (70% of their mean size), and too low in 16. Against seven measured activation energies of eliminations from silanes, halodisilanes and germanes in the gas, r²SCAN+rVV10 with zero-point terms was off by 0.18 eV on average (8%), and missed our mark on the changes between like reactions (0.28 eV off, or about 100% of their mean size). On those molecules ωB97M-V (7%) and CCSD(T) (5%) met our marks. The highest step of one atom's removal didn't predict the measured activation energies of eight whole etches of Si and SiO₂, and missed our mark. Three of those, all by halogens or their atoms, had a stage for which no path to a stable product was found, and the other five were off by 0.8 eV on average (about 80%). RPBE has no dispersion term, so can put a state that dispersion binds, as it does a large adsorbed molecule, far too high. The methods' agreement is therefore also counted without it."], "members": [{"member": "HF", "r²SCAN+rVV10": 2.15, "HSE06-D3(BJ)": 2.39, "rev-vdW-DF2": 2.11, "RPBE": 2.34, "ωB97M-V": 2.39}, {"member": "H₂O", "r²SCAN+rVV10": 2.16, "HSE06-D3(BJ)": 2.36, "rev-vdW-DF2": 2.15, "RPBE": 2.49, "ωB97M-V": 2.36}], "agreement": {"margin": 0.03, "all methods but RPBE": {"on_each_member's_sign": {"agree": 2, "disagree": 0}, "on_each_pair's_order": {"agree": 0, "disagree": 0, "too_close_to_tell": 1}}, "all methods": {"on_each_member's_sign": {"agree": 2, "disagree": 0}, "on_each_pair's_order": {"agree": 0, "disagree": 0, "too_close_to_tell": 1}}, "HSE06-D3(BJ) against r²SCAN+rVV10": {"on_each_member's_sign": {"agree": 2, "disagree": 0}, "on_each_pair's_order": {"agree": 0, "disagree": 0, "too_close_to_tell": 1}, "mean_difference": 0.22, "mean_absolute_difference_as_percent_of_the_mean_size": 10.2, "mean_absolute_difference_in_changes_between_members_as_percent_of_their_mean_size": null}, "rev-vdW-DF2 against r²SCAN+rVV10": {"on_each_member's_sign": {"agree": 2, "disagree": 0}, "on_each_pair's_order": {"agree": 0, "disagree": 0, "too_close_to_tell": 1}, "mean_difference": -0.025, "mean_absolute_difference_as_percent_of_the_mean_size": 1.2, "mean_absolute_difference_in_changes_between_members_as_percent_of_their_mean_size": null}, "ωB97M-V against r²SCAN+rVV10": {"on_each_member's_sign": {"agree": 2, "disagree": 0}, "on_each_pair's_order": {"agree": 0, "disagree": 0, "too_close_to_tell": 1}, "mean_difference": 0.22, "mean_absolute_difference_as_percent_of_the_mean_size": 10.2, "mean_absolute_difference_in_changes_between_members_as_percent_of_their_mean_size": null}, "RPBE against r²SCAN+rVV10": {"on_each_member's_sign": {"agree": 2, "disagree": 0}, "on_each_pair's_order": {"agree": 0, "disagree": 0, "too_close_to_tell": 1}, "mean_difference": 0.26, "mean_absolute_difference_as_percent_of_the_mean_size": 12.1, "mean_absolute_difference_in_changes_between_members_as_percent_of_their_mean_size": null}}}, {"quantity": "the saddle's energy from the gas, in eV", "methods_and_checks": ["Plane-wave PAW DFT on slabs in the DFT code, with no zero-point terms. A learned potential proposed the structures, r²SCAN+rVV10 converged them, and any other method is a single point on those. Where 17 saddles from the same search were set against experiments, mostly for small molecules on silicon and metals, r²SCAN+rVV10's energy from the gas was off by 0.38 eV on average (70% of their mean size), and too low in 16. Against seven measured activation energies of eliminations from silanes, halodisilanes and germanes in the gas, r²SCAN+rVV10 with zero-point terms was off by 0.18 eV on average (8%), and missed our mark on the changes between like reactions (0.28 eV off, or about 100% of their mean size). On those molecules ωB97M-V (7%) and CCSD(T) (5%) met our marks. The highest step of one atom's removal didn't predict the measured activation energies of eight whole etches of Si and SiO₂, and missed our mark. Three of those, all by halogens or their atoms, had a stage for which no path to a stable product was found, and the other five were off by 0.8 eV on average (about 80%). RPBE has no dispersion term, so can put a state that dispersion binds, as it does a large adsorbed molecule, far too high. The methods' agreement is therefore also counted without it."], "members": [{"member": "HF", "r²SCAN+rVV10": 1.85, "HSE06-D3(BJ)": 2.11, "rev-vdW-DF2": 1.82, "RPBE": 2.25, "ωB97M-V": 2.12}, {"member": "H₂O", "r²SCAN+rVV10": 1.94, "HSE06-D3(BJ)": 2.14, "rev-vdW-DF2": 1.95, "RPBE": 2.47, "ωB97M-V": 2.15}], "agreement": {"margin": 0.03, "all methods but RPBE": {"on_each_member's_sign": {"agree": 2, "disagree": 0}, "on_each_pair's_order": {"agree": 0, "disagree": 0, "too_close_to_tell": 1}}, "all methods": {"on_each_member's_sign": {"agree": 2, "disagree": 0}, "on_each_pair's_order": {"agree": 0, "disagree": 0, "too_close_to_tell": 1}}, "HSE06-D3(BJ) against r²SCAN+rVV10": {"on_each_member's_sign": {"agree": 2, "disagree": 0}, "on_each_pair's_order": {"agree": 0, "disagree": 0, "too_close_to_tell": 1}, "mean_difference": 0.23, "mean_absolute_difference_as_percent_of_the_mean_size": 12.1, "mean_absolute_difference_in_changes_between_members_as_percent_of_their_mean_size": 66.7}, "rev-vdW-DF2 against r²SCAN+rVV10": {"on_each_member's_sign": {"agree": 2, "disagree": 0}, "on_each_pair's_order": {"agree": 1, "disagree": 0}, "mean_difference": -0.01, "mean_absolute_difference_as_percent_of_the_mean_size": 1.1, "mean_absolute_difference_in_changes_between_members_as_percent_of_their_mean_size": 44.4}, "ωB97M-V against r²SCAN+rVV10": {"on_each_member's_sign": {"agree": 2, "disagree": 0}, "on_each_pair's_order": {"agree": 0, "disagree": 0, "too_close_to_tell": 1}, "mean_difference": 0.24, "mean_absolute_difference_as_percent_of_the_mean_size": 12.7, "mean_absolute_difference_in_changes_between_members_as_percent_of_their_mean_size": 66.7}, "RPBE against r²SCAN+rVV10": {"on_each_member's_sign": {"agree": 2, "disagree": 0}, "on_each_pair's_order": {"agree": 1, "disagree": 0}, "mean_difference": 0.465, "mean_absolute_difference_as_percent_of_the_mean_size": 24.5, "mean_absolute_difference_in_changes_between_members_as_percent_of_their_mean_size": 144.4}}}, {"quantity": "the adsorption energy, in eV", "methods_and_checks": ["Plane-wave PAW DFT on slabs in the DFT code, with no zero-point terms. A learned potential proposed the structures, r²SCAN+rVV10 converged them, and any other method is a single point on those. Where 17 saddles from the same search were set against experiments, mostly for small molecules on silicon and metals, r²SCAN+rVV10's energy from the gas was off by 0.38 eV on average (70% of their mean size), and too low in 16. Against seven measured activation energies of eliminations from silanes, halodisilanes and germanes in the gas, r²SCAN+rVV10 with zero-point terms was off by 0.18 eV on average (8%), and missed our mark on the changes between like reactions (0.28 eV off, or about 100% of their mean size). On those molecules ωB97M-V (7%) and CCSD(T) (5%) met our marks. The highest step of one atom's removal didn't predict the measured activation energies of eight whole etches of Si and SiO₂, and missed our mark. Three of those, all by halogens or their atoms, had a stage for which no path to a stable product was found, and the other five were off by 0.8 eV on average (about 80%). RPBE has no dispersion term, so can put a state that dispersion binds, as it does a large adsorbed molecule, far too high. The methods' agreement is therefore also counted without it."], "members": [{"member": "HF", "r²SCAN+rVV10": -0.31, "HSE06-D3(BJ)": -0.28, "rev-vdW-DF2": -0.28, "RPBE": -0.09, "ωB97M-V": -0.27}, {"member": "H₂O", "r²SCAN+rVV10": -0.22, "HSE06-D3(BJ)": -0.22, "rev-vdW-DF2": -0.2, "RPBE": -0.02, "ωB97M-V": -0.21}], "agreement": {"margin": 0.03, "all methods but RPBE": {"on_each_member's_sign": {"agree": 2, "disagree": 0}, "on_each_pair's_order": {"agree": 1, "disagree": 0}}, "all methods": {"on_each_member's_sign": {"agree": 1, "disagree": 0, "too_close_to_tell": 1}, "on_each_pair's_order": {"agree": 1, "disagree": 0}}, "HSE06-D3(BJ) against r²SCAN+rVV10": {"on_each_member's_sign": {"agree": 2, "disagree": 0}, "on_each_pair's_order": {"agree": 1, "disagree": 0}, "mean_difference": 0.015, "mean_absolute_difference_as_percent_of_the_mean_size": 5.7, "mean_absolute_difference_in_changes_between_members_as_percent_of_their_mean_size": 33.3}, "rev-vdW-DF2 against r²SCAN+rVV10": {"on_each_member's_sign": {"agree": 2, "disagree": 0}, "on_each_pair's_order": {"agree": 1, "disagree": 0}, "mean_difference": 0.025, "mean_absolute_difference_as_percent_of_the_mean_size": 9.4, "mean_absolute_difference_in_changes_between_members_as_percent_of_their_mean_size": 11.1}, "ωB97M-V against r²SCAN+rVV10": {"on_each_member's_sign": {"agree": 2, "disagree": 0}, "on_each_pair's_order": {"agree": 1, "disagree": 0}, "mean_difference": 0.025, "mean_absolute_difference_as_percent_of_the_mean_size": 9.4, "mean_absolute_difference_in_changes_between_members_as_percent_of_their_mean_size": 33.3}, "RPBE against r²SCAN+rVV10": {"on_each_member's_sign": {"agree": 1, "disagree": 0, "too_close_to_tell": 1}, "on_each_pair's_order": {"agree": 1, "disagree": 0}, "mean_difference": 0.21, "mean_absolute_difference_as_percent_of_the_mean_size": 79.2, "mean_absolute_difference_in_changes_between_members_as_percent_of_their_mean_size": 22.2}}}, {"quantity": "the reaction energy, in eV", "methods_and_checks": ["Plane-wave PAW DFT on slabs in the DFT code, with no zero-point terms. A learned potential proposed the structures, r²SCAN+rVV10 converged them, and any other method is a single point on those. Where 17 saddles from the same search were set against experiments, mostly for small molecules on silicon and metals, r²SCAN+rVV10's energy from the gas was off by 0.38 eV on average (70% of their mean size), and too low in 16. Against seven measured activation energies of eliminations from silanes, halodisilanes and germanes in the gas, r²SCAN+rVV10 with zero-point terms was off by 0.18 eV on average (8%), and missed our mark on the changes between like reactions (0.28 eV off, or about 100% of their mean size). On those molecules ωB97M-V (7%) and CCSD(T) (5%) met our marks. The highest step of one atom's removal didn't predict the measured activation energies of eight whole etches of Si and SiO₂, and missed our mark. Three of those, all by halogens or their atoms, had a stage for which no path to a stable product was found, and the other five were off by 0.8 eV on average (about 80%). RPBE has no dispersion term, so can put a state that dispersion binds, as it does a large adsorbed molecule, far too high. The methods' agreement is therefore also counted without it."], "members": [{"member": "HF", "note": "It's to the lowest product found, which is at another bond or site than the path. The path's own is +0.50 eV in r²SCAN+rVV10. ", "r²SCAN+rVV10": 0.44, "HSE06-D3(BJ)": 0.67, "rev-vdW-DF2": 0.56, "RPBE": 0.98, "ωB97M-V": 0.48}, {"member": "H₂O", "r²SCAN+rVV10": 0.76, "HSE06-D3(BJ)": 0.94, "rev-vdW-DF2": 0.83, "RPBE": 1.31, "ωB97M-V": 0.81}], "agreement": {"margin": 0.03, "all methods but RPBE": {"on_each_member's_sign": {"agree": 2, "disagree": 0}, "on_each_pair's_order": {"agree": 1, "disagree": 0}}, "all methods": {"on_each_member's_sign": {"agree": 2, "disagree": 0}, "on_each_pair's_order": {"agree": 1, "disagree": 0}}, "HSE06-D3(BJ) against r²SCAN+rVV10": {"on_each_member's_sign": {"agree": 2, "disagree": 0}, "on_each_pair's_order": {"agree": 1, "disagree": 0}, "mean_difference": 0.205, "mean_absolute_difference_as_percent_of_the_mean_size": 34.2, "mean_absolute_difference_in_changes_between_members_as_percent_of_their_mean_size": 15.6}, "rev-vdW-DF2 against r²SCAN+rVV10": {"on_each_member's_sign": {"agree": 2, "disagree": 0}, "on_each_pair's_order": {"agree": 1, "disagree": 0}, "mean_difference": 0.095, "mean_absolute_difference_as_percent_of_the_mean_size": 15.8, "mean_absolute_difference_in_changes_between_members_as_percent_of_their_mean_size": 15.6}, "ωB97M-V against r²SCAN+rVV10": {"on_each_member's_sign": {"agree": 2, "disagree": 0}, "on_each_pair's_order": {"agree": 1, "disagree": 0}, "mean_difference": 0.045, "mean_absolute_difference_as_percent_of_the_mean_size": 7.5, "mean_absolute_difference_in_changes_between_members_as_percent_of_their_mean_size": 3.1}, "RPBE against r²SCAN+rVV10": {"on_each_member's_sign": {"agree": 2, "disagree": 0}, "on_each_pair's_order": {"agree": 1, "disagree": 0}, "mean_difference": 0.545, "mean_absolute_difference_as_percent_of_the_mean_size": 90.8, "mean_absolute_difference_in_changes_between_members_as_percent_of_their_mean_size": 3.1}}}]}